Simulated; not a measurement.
{"formula": "CsLiBr2", "space_group": "P4/nmm", "property": "orbital make-up of the electronic states", "method": {"name": "r²SCAN+rVV10, with Löwdin's projections of the states", "program": "our DFT code", "known_error": "In our tests on 61 crystals, our DFT code and VASP agreed within 0.05 eV on a centre and 1 point on a share nine times in ten, but another choice of orbitals often changes a share by 10 to 60% of itself, and typically moves a centre by 0.1 eV, or by 0.3 for an early metal's d and 0.7 for a metal's p."}, "notes": ["Our DFT code projects the states on free atoms' orbitals, made orthogonal by Löwdin's method, and our own script averages over energy, so counts and shares are approximate.", "A shell's centre is the mean energy of the middle 80% of its filled states, over all its element's atoms, and its marks are the means around their 10% and 90% points. Its count includes its share of the bonds, so a formally empty shell has one too.", "Energies are from the valence-band top, and states are counted down to −17 eV. A shell may have gaps between its marks, so its centre is a mean and needn't be a level. Weight in a distant band can pull a mark far out, and the centre too.", "The shares of the highest filled and the lowest empty state are means over any states that are degenerate with them. Those within 0.3 eV can differ, since a flatter band nearby can outweigh that state.", "The empty d shell of Cs isn't projected on, so the other atoms' shares take in part of that weight.", "These states are calculated without spin–orbit coupling, which would split Br 4p and Cs 5p.", "The remaining notes are on the crystal's structure and ground state.", "The gap of a halide in r²SCAN+rVV10 is typically 25 to 35% too narrow, by our tests."], "caution": "Some of these results are doubtful; see the notes after them.", "structure": {"origin_choice": 2, "cell": {"a": 5.135, "c": 9.798}, "sites": [["Cs", "2c", 0.25, 0.25, 0.2982], ["Li", "2c", 0.25, 0.25, 0.9157], ["Br", "2a", 0.75, 0.25, 0], ["Br", "2c", 0.25, 0.25, 0.6627]], "relaxed_in": "r²SCAN+rVV10", "starting_structure": "a calculated one from the Materials Project"}, "values": {"filled_shells": {"Cs 5p": {"electrons_per_atom": 6.0, "centre_eV": -6.62, "lower_mark_eV": -6.7, "upper_mark_eV": -6.5}, "Br 4p": {"electrons_per_atom": 5.8, "centre_eV": -1.07, "lower_mark_eV": -2.3, "upper_mark_eV": -0.5}}, "shares_within_0.3_eV_of_the_valence_band_top_percent": {"Br 4p": 99, "the rest": 1}, "shares_within_0.3_eV_of_the_conduction_band_bottom_percent": {"Br 4p": 2, "the rest": 98}, "shares_of_the_highest_filled_state_percent": {"Br 4p": 100}, "shares_of_the_lowest_empty_state_percent": {"the rest": 100}}, "ground_state": {"method": "r²SCAN+rVV10", "program": "our DFT code", "energy_above_hull_meV_per_atom": 1, "magnetic_order": "none"}, "notes_on_the_results": {"notes": ["The highest energy at which Cs 5p holds most of the states is −6.48 eV, and the next band begins 3.60 eV above that.", "The rest of the states lies in shells that aren't named, such as most elements' outer s, or in no orbital, as between the atoms. At the conduction-band bottom it is so large that the named shells are a poor description. Most metals' empty p shells aren't projected on, so their neighbours' counts and shares take in part of that weight."]}, "run_times": {"this_property": ["Our DFT code, r²SCAN+rVV10 single point with density of states (8 atoms, 75 k-points, 726-point k-mesh for the density of states): 9 s on 16 vCPUs (AMD EPYC)."]}}